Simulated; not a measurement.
{"formula": "NaRu2(P2O7)2", "space_group": "P-1", "property": "relaxed structure and formation energy", "method": {"name": "r²SCAN", "program": "dft", "known_error": "On oxides and halides in our tests, it missed measured formation enthalpies by 0.07 eV per atom and volumes by 1% on average. Its competing phases and elements may have used any of our builds. Put on one zero, their energies agreed within 0.13 meV per atom in nine of ten, but about one magnetic run in fifty ended in another state."}, "notes": ["The hull is built from a list of measured and predicted phases of these elements, in the same method. Most of those were relaxed by a learned potential and then loosely by DFT, which in a few left the potential's cell as it was.", "In our tests the cohesive energies of 22 transition metals missed by 0.4 eV per atom on average, and a compound carries its elements' errors in proportion.", "A label such as Ru1 counts that element's sites, in the structure's order.", "The formation energy is relative to bcc Na, hcp Ru, black P (measured enthalpies usually start from red P or else from white P, which lies higher) and O₂ molecules.", "Without a U, r²SCAN can turn an insulating oxide or halide with moments into a metal.", "The calculation leaves out spin–orbit coupling, which is strong on Ru, and can change or remove the moments, and with them the order and any gap.", "r²SCAN can give a metal moments that are too large, or that the real one lacks, and can choose the wrong order."], "caution": "Some of these results are doubtful; see the notes after them.", "values": {"formation_energy_eV_per_atom": -2.015, "energy_above_hull_meV_per_atom": 0, "cohesive_energy_eV_per_atom": 5.2, "band_gap_eV": 0.0, "states_at_fermi_level_per_eV_per_atom": 0.15, "unenhanced_sommerfeld_coefficient_mJ_per_K2_per_mol_of_atoms": 0.36, "density_g_per_cm3": 3.72, "volume_Å3_per_atom": 12.17, "magnetic_order": "ferromagnetic", "kind_of_order_is_decided_in_this_method": true, "net_moment_μB_per_formula_unit": 3.0, "dimensions_of_bonding": 3, "is_polar": false, "nearest_neighbours_Å": {"P–O": 1.5, "Ru–O": 1.96, "Na–O": 2.32}, "neighbours": {"Na": "6 O (2 at 2.32, 2 at 2.65 and 2 at 2.80 Å, the nearest two 180° apart) [2 more O at 3.22 Å]", "Ru1 and Ru2": "6 O at 1.96 to 2.05 Å [RuO₆ octahedron, angles 85 to 95°]", "P1 and P2": "4 O at 1.50 to 1.60 Å", "O1, O5 and O6": "1 P at 1.50 to 1.52 Å and 1 Ru at 1.96 to 2.00 Å (P–O–Ru 136 to 149°)", "O2": "1 P at 1.54 Å, 1 Ru at 2.02 Å (P–O–Ru 127°) and 1 Na at 2.32 Å", "O3 and O7": "1 P at 1.53 Å, 1 Ru at 2.04 to 2.05 Å (P–O–Ru 124 to 128°) and 1 Na at 2.65 to 2.80 Å", "O4": "2 P at 1.59 and 1.60 Å (132° apart)"}, "shortest_distances_of_other_pairs_Å": {"Na–Ru": 3.65}, "lowest_mixture_of_other_formulas": [{"formula": "RuP2O7", "space_group": "P-1", "share_of_atoms": 0.714, "formation_energy_eV_per_atom": -1.935, "structure_is_from": "OQMD"}, {"formula": "NaPO3", "space_group": "P-1", "share_of_atoms": 0.238, "formation_energy_eV_per_atom": -2.407, "structure_is_from": "the Materials Project"}, {"formula": "RuO2", "space_group": "P4_2/mnm", "share_of_atoms": 0.036, "formation_energy_eV_per_atom": -1.193, "structure_is_from": "the Materials Project"}, {"formula": "Ru", "share_of_atoms": 0.012}], "energy_above_that_mixture_meV_per_atom": -17}, "structure": {"cell": {"a": 4.797, "b": 7.027, "c": 7.914, "alpha": 91, "beta": 92.28, "gamma": 106.51}, "sites": [["Na", "1a", 0, 0, 0], ["Ru", "1b", 0, 0, 0.5], ["Ru", "1e", 0.5, 0.5, 0], ["P", "2i", 0.0298, 0.6259, 0.7562], ["P", "2i", 0.3797, 0.7667, 0.3002], ["O", "2i", 0.1161, 0.8046, 0.6487], ["O", "2i", 0.1187, 0.3329, 0.0844], ["O", "2i", 0.1812, 0.9031, 0.2987], ["O", "2i", 0.1958, 0.5484, 0.3506], ["O", "2i", 0.2971, 0.5563, 0.7955], ["O", "2i", 0.3796, 0.1873, 0.5622], ["O", "2i", 0.4811, 0.7565, 0.12]], "relaxed_in": "r²SCAN", "before_relaxation": {"source": "a calculated one from the Materials Project", "space_group": "P1", "cell": {"a": 4.858, "b": 7.083, "c": 8.041, "alpha": 91.12, "beta": 92.64, "gamma": 106.99}, "sites": [["Na", "1a", 0, 0, 0], ["Ru", "1a", 0.0624, 0.0126, 0.4815], ["Ru", "1a", 0.5612, 0.5113, 0.9806], ["P", "1a", 0.0285, 0.3807, 0.2203], ["P", "1a", 0.0954, 0.6452, 0.7412], ["P", "1a", 0.4424, 0.7731, 0.2857], ["P", "1a", 0.6819, 0.2517, 0.6772], ["O", "1a", 0.1753, 0.345, 0.0605], ["O", "1a", 0.1816, 0.8263, 0.6378], ["O", "1a", 0.2488, 0.9115, 0.2862], ["O", "1a", 0.251, 0.5541, 0.3309], ["O", "1a", 0.3667, 0.5808, 0.7798], ["O", "1a", 0.4401, 0.2125, 0.5408], ["O", "1a", 0.5458, 0.7657, 0.1068], ["O", "1a", 0.5831, 0.2596, 0.8568], ["O", "1a", 0.6838, 0.8128, 0.4219], ["O", "1a", 0.757, 0.4448, 0.1829], ["O", "1a", 0.8733, 0.1117, 0.6755], ["O", "1a", 0.8737, 0.4703, 0.6311], ["O", "1a", 0.9432, 0.1963, 0.3204], ["O", "1a", 0.9465, 0.6802, 0.9004]]}}, "notes_on_the_results": {"notes": ["DFT reaches this structure both by itself and after a learned potential has taken the relaxation's first steps. No distortion of lower symmetry was looked for, except any that an order of spins or orbitals brings, so the crystal may be unstable against one.", "The states at the Fermi level are averaged over about 0.1 eV. Its bands overlap so little that this average may be what gives it most of them, so they and the Sommerfeld coefficient are only rough.", "The crystal's relaxation began in space group P1 with 21 atoms in the primitive cell, and ended within 0.03 Å of the higher symmetry of space group P-1.", "Through its 6 O, Na shares edges with 2 Ru, and corners with 2 Ru and 6 P. Through its 6 O, Ru1 shares corners with 2 Na and 6 P. Through its 6 O, Ru2 shares edges with 2 Na, and corners with 6 P. Through its 4 O, P1 shares corners with 1 Na, 3 Ru and 1 P (P–O–P 132°). Through its 4 O, P2 shares corners with 2 Na, 3 Ru and 1 P (P–O–P 132°).", "Another structure of this formula, one from the Materials Project in space group P1, is level with the crystal, and has nearly the same volume.", "Any gap is under 0.05 eV, as the valence and conduction bands touch or nearly do."]}, "run_times": {"relaxation_and_ground_state": ["The learned potential PET-MAD, first guess at the structure, which DFT may not use (21 atoms): 14 s on 4 vCPUs (AMD EPYC).", "r²SCAN single point, 23 runs: from 20 s (21 atoms, 40 k-points, spin-polarised) to 4.2 min (42 atoms, 192 k-points, spin-polarised) on 16 vCPUs (Intel Xeon), summing to 26 min.", "r²SCAN relaxation, 10 runs (spin-polarised): from 87 s (21 atoms, 60 k-points, 7 steps) to 10 min (42 atoms, 90 k-points, 13 steps) on 16 vCPUs (Intel Xeon), summing to 45 min.", "r²SCAN single point with band energies, 5 runs (21 atoms, 384 k-points, spin-polarised): from 2.0 min (bands at 30 k-points) to 4.3 min (bands at 491 k-points) on 16 vCPUs (Intel Xeon), summing to 13 min.", "Together these used 22 vCPU-hours."]}}